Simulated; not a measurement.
{"property": "adsorption energy", "adsorbate": "O2", "adsorbate_name": "oxygen", "adsorbate_formula": "O2", "surface": "bare monoclinic ZrO₂(-111)", "series": ["Adsorption of light diatomic gases on bare monoclinic ZrO₂(-111), changing the molecule", "Adsorption of oxidants on bare monoclinic ZrO₂(-111), changing the oxidant", "Adsorption of O2 on bare oxides, changing the oxide", "Adsorption of O2 on monoclinic ZrO₂(-111), changing how the surface is ended"], "definition": "The energy of the slab with one adsorbate, less those of the relaxed clean slab and the free adsorbate, so that a negative one means binding. It has no zero-point, thermal or spin–orbit term.", "method": "Plane-wave PAW DFT, with a dipole correction and Gaussian smearing of 0.01 eV, extrapolated to none. r²SCAN+rVV10 relaxed the slabs at a cutoff of 570 eV with the Γ point. rev-vdW-DF2, RPBE-D3, HSE06-D3 and ωB97M-V are self-consistent single points on those structures, at 510 eV (570 for ωB97M-V). D3 is the dftd3 library's, with zero damping for RPBE and Becke–Johnson damping for HSE06. The free adsorbate is in a box, at Γ. The DFT code's cutoffs are the middle of a smooth edge, and its single points have its search for lower electronic states. Its runs with the adsorbate are spin-polarised, with a free moment.", "slab": "The slab was cut from the bulk crystal, with 3 trilayers, of which the lowest is held. Its back is bare and relaxed. Its cell has 72 O and 36 Zr, and one adsorbate on one side, which is 0.75 per nm².", "search": "The learned potential PET-MAD with D3 proposed poses from 80 starts and 24 further moves. DFT took a few steps in 21 trials, starting with 0 or 2 unpaired electrons, and went on to relax 6. The search was for the whole molecule, and didn't look for its reactions, whose products may lie much lower. Starts were put in contact, so a barrier may lie between the gas and a structure here.", "known_errors": "Against 25 measured energies of small molecules on bare MgO, TiO₂ and ZnO, r²SCAN+rVV10 passed our check. It missed them by 0.12 eV on average (20% of their mean), always binding too strongly, and changes between like cases by 0.08 eV (23%). The other methods' errors in the energies were 9% in rev-vdW-DF2, 17% in RPBE-D3, 24% in HSE06-D3 and 19% in ωB97M-V. None of those adsorbates was a radical or a reactive fragment, so this case counts as unchecked. In 76 adsorptions of molecules on silicon and, less often, its oxide and nitride, mostly weak ones, the mean differences from our values corrected to CCSD(T) were 8% (0.05 eV) for r²SCAN+rVV10, 10% for rev-vdW-DF2, 12% for ωB97M-V, 15% for RPBE-D3 and 17% for HSE06-D3. In 70 random cases, two searches that were at least as thorough as this one differed by over 0.05 eV in five (by up to 1.2 eV, or about 50%), and in a sixth only one of them found a minimum with the molecule whole. So a lower structure is missed in a few per cent or more. In 25 cases, 1.3 to 2 times the area moved the energy by 0.02 eV on average (1%), and 0.19 at most. In 27 cases on nine crystalline faces, a slab half as thick again moved it by 0.01 eV on average (1%) and 0.08 at most, but on rutile TiO₂(110) the thickness moved it by up to 0.3 eV (12%).", "adsorption_energy_eV": {"r²SCAN+rVV10": -0.28, "rev-vdW-DF2": -0.2, "RPBE-D3": -0.09, "HSE06-D3": -0.19, "ωB97M-V": -0.25}, "agreement": "The 5 functionals agree on the sign. They span 0.19 eV, or 68% of r²SCAN+rVV10's value.", "in_r²SCAN+rVV10": {"geometry": {"about": "A bond here is a distance within 0.4 Å of the sum of two covalent radii, or 0.3 Å with H.", "binding": "1 of its O is bonded to 1 Zr of the surface.", "bonds_to_the_surface": {"adsorbate O to surface Zr (which had bonds to 6 O)": {"ang": [2.63], "bond_index_ICOBI": [0.13]}}, "height_of_its_lowest_O_over_the_outermost_O_ang": 1.44, "its_most_changed_bonds_free_and_adsorbed_ang": {"O–O": [[1.205, 1.206]]}, "largest_move_in_the_slab_but_for_H_ang": {"O": 0.03}, "shortest_distance_to_its_periodic_images_ang": 11.42}, "parts_of_the_energy_eV": {"straining_the_slab": 0.01, "straining_the_adsorbate": 0.0, "joining_the_two_in_those_shapes": -0.29}, "rVV10's_term_within_the_whole_eV": -0.12, "bader_charges_e": {"net_on_the_adsorbate's_atoms": -0.02, "at_its_closest_bonds_before_and_after": {"adsorbate O": [0.0, -0.09], "surface Zr (which had bonds to 6 O)": [2.65, 2.66]}}, "dipole_of_the_free_adsorbate_debye": 0.0, "shift_of_the_vacuum_level_on_adsorption_eV": -0.13, "moments_muB": {"free_adsorbate": 2.0, "clean_slab": 0.0, "slab_with_the_adsorbate": 2.0, "of_which_on_the_adsorbate_by_hirshfeld": 1.94}, "vibrations": {"about": "Harmonic and unscaled. The slab is fixed but for atoms bonded to the adsorbate (unless 6.5 or more times as heavy as their partner), so some modes are partly the slab's. The zero-point change is with all of it fixed. The adsorbed list has only modes with over 12% of their kinetic energy on the adsorbate. Modes against the surface are rough, and those under 100 cm⁻¹ aren't listed.", "free_per_cm": [1627], "adsorbed_per_cm": [1598, 166, 100], "change_of_zero_point_energy_on_adsorption_eV": 0.03}, "other_relaxed_structures": [{"binding": "Its O is near enough to the surface's Zr for a long or partial bond.", "closest_bonds": ["adsorbate O to surface Zr (which had bonds to 6 O), 2.87 Å"], "energy_from_the_same_zero_eV": -0.23}, {"binding": "1 of its O is bonded to 2 Zr of the surface; 1 of its O is bonded to 1 O and 1 Zr of the surface. Within the slab 1 Zr–O bond opened.", "closest_bonds": ["adsorbate O to surface Zr (which had bonds to 6 O), 2.19 Å", "adsorbate O to surface Zr (which had bonds to 6 O), 2.26 Å"], "moment_muB": 0.0, "energy_from_the_same_zero_eV": 0.45}], "structure": {"about": "In Å, from the slab's nearest atom, with z along the outward normal.", "cell_ang": [[11.97, 0.0, 0.0], [-4.981, 11.115, 0.0], [0.0, 0.0, 26.0]], "adsorbate": ["O 1.14 1.07 3.10", "O 0.54 0.16 2.57"], "nearest_atoms_of_the_slab": ["Zr 0.00 0.00 0.00", "O 2.14 3.07 1.13", "O -0.61 2.09 0.60", "O 2.04 0.58 -0.03", "O -1.20 -1.56 0.69", "O 1.25 -1.76 0.20", "Zr 0.62 3.96 0.23", "Zr 3.18 -1.23 -0.30", "Zr 3.25 2.25 -0.30", "O -2.04 0.46 -0.80"]}}, "orbital_levels_from_the_vacuum_eV": {"about": "A thin slab's edges differ from a thick crystal's, and may be those of either face. An empty level within 1.2 eV of the vacuum is left out.", "r²SCAN+rVV10": {"clean_slab_over_the_whole_zone": {"highest_filled": -6.85, "lowest_empty": -2.74}, "free_adsorbate": {"highest_filled": -7.38, "lowest_empty": -3.94}, "with_the_adsorbate_on_the_mesh": {"highest_filled": -6.75, "lowest_empty": -4.83, "shares_of_those_on_the_adsorbate": [0.0, 0.94]}}, "HSE06": {"clean_slab_over_the_whole_zone": {"highest_filled": -7.54, "lowest_empty": -2.34}, "free_adsorbate": {"highest_filled": -8.58, "lowest_empty": -3.29}, "with_the_adsorbate_on_the_mesh": {"highest_filled": -7.42, "lowest_empty": -4.16, "shares_of_those_on_the_adsorbate": [0.0, 0.94]}}}, "runs_below": "They are those on the slab with its adsorbate, and any that ran out of memory. The references' had like inputs, and are left out with their warnings. The first steps were stopped after six on purpose, which the DFT code can call a failure.", "run_times": ["search for poses with the learned potential PET-MAD-S 1.6.0 and D3 (110 atoms): 1,113 s on 16 vCPUs (AMD EPYC).", "r²SCAN+rVV10 first steps from several poses in the DFT code, 5 runs (110 atoms): 444 to 710 s each on 8 vCPUs (AMD EPYC).", "r²SCAN+rVV10 relaxation, 6 runs (110 atoms): 150 to 549 s each on 8 vCPUs (AMD EPYC).", "r²SCAN+rVV10 forces at displaced structures, for vibrations, in the DFT code (110 atoms): 1,035 s on 8 vCPUs (AMD EPYC).", "r²SCAN+rVV10 single point, 3 runs (110 atoms): 316 to 759 s each on 8 vCPUs (AMD EPYC, Intel Xeon).", "rev-vdW-DF2 and RPBE single points (110 atoms): 684 s on 8 vCPUs (AMD EPYC).", "HSE06 single point (110 atoms): 29 s on one H200.", "ωB97M-V single point (110 atoms): 64 s on one H200."]}